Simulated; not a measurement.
{"formula": "RbC6O2Br4", "space_group": "P2_12_12_1", "property": "band gap and magnetic moments under pressure", "method": {"name": "r²SCAN, from cells of slightly less and more volume with the shape and atoms relaxed, at 0 K", "program": "dft", "known_error": "In our tests of r²SCAN on nine mostly stiff crystals without moments, the gap's dE/d ln V was on average 1.0 eV from the measured one and its dE/dP 7 meV per GPa, though a soft crystal's error per GPa can be many times that, and those tests say nothing of a magnet's slopes."}, "notes": ["The remaining notes are on the crystal's structure and ground state.", "r²SCAN can choose the wrong magnetic order, or give one to a crystal that really has none."], "caution": "Some of these results are doubtful; see the notes after them.", "values": {"gap_slope_with_pressure_meV_per_GPa": -35.9, "gap_slope_with_log_volume_eV": 0.29, "least_direct_gap_slope_with_log_volume_eV": 0.83, "log_moment_slope_with_log_volume": 0.04, "hydrostatic_bulk_modulus_GPa": 8.1}, "structure": {"cell": {"a": 4.439, "b": 13.962, "c": 17.449}, "sites": [["Rb", "4a", 0.2394, 0.0916, 0.3631], ["C", "4a", 0.0938, 0.5467, 0.8321], ["C", "4a", 0.096, 0.5769, 0.9065], ["C", "4a", 0.0899, 0.5596, 0.4421], ["C", "4a", 0.0965, 0.5909, 0.3679], ["C", "4a", 0.2464, 0.4602, 0.8075], ["C", "4a", 0.2434, 0.4731, 0.4667], ["O", "4a", 0.2426, 0.4321, 0.7393], ["O", "4a", 0.2372, 0.4436, 0.5345], ["Br", "4a", 0.1022, 0.2038, 0.1634], ["Br", "4a", 0.1051, 0.1168, 0.7452], ["Br", "4a", 0.1176, 0.1269, 0.9806], ["Br", "4a", 0.1129, 0.1877, 0.5614]], "relaxed_in": "r²SCAN", "starting_structure": "a measured one from the Crystallography Open Database"}, "ground_state": {"method": "r²SCAN", "program": "dft", "energy_above_hull_meV_per_atom": 343, "band_gap_eV": 0.6, "magnetic_order": "ferromagnetic", "kind_of_order_is_decided_in_this_method": false}, "notes_on_the_results": {"notes": ["With 2% less and more volume (steps of 0.02 in ln V), and the shape and atoms relaxed, in the same magnetic order, the pressure changes by +0.18 and −0.14 GPa, which is a bulk modulus of 8.1 GPa. Each 1% of volume changes a by 0.16%, b by 0.69% and c by 0.15%.", "The r²SCAN gap changes by −6 meV when squeezed and by +5 meV when stretched, so dE/d ln V is 0.29 eV and dE/dP is −35.9 meV per GPa.", "The least direct gap changes by −17 meV when squeezed and by +17 meV when stretched, so its dE/d ln V is 0.83 eV and its dE/dP is −102.3 meV per GPa.", "The integral of the spin density's size, which is 0.09 μB per atom, changes by −0.08% when squeezed and by +0.07% when stretched, so d ln m/d ln V is 0.04. The net moment doesn't change.", "A slope of under 1 eV in the volume is within the method's error, so even its sign is unsure.", "The remaining notes are on the crystal's structure and ground state.", "The magnetic order is undecided, since a rougher run with opposed spins, which are slight within the atomic spheres, ended near or below parallel spins and wasn't followed up.", "Where a spin is spread over several atoms, as here, the gap in r²SCAN was typically about half of HSE06's in our tests."]}, "run_times": {"this_property": ["r²SCAN relaxation in a fixed cell, 6 runs (52 atoms, 60 k-points, spin-polarised): from 3.0 min (3 steps) to 11 min (6 steps) on 16 vCPUs (Intel Xeon), summing to 45 min.", "r²SCAN single point with band energies, 3 runs (52 atoms, 60 k-points, bands at 25 k-points, spin-polarised): 66 s to 4.3 min each on 16 vCPUs, summing to 7.8 min.", "Together these used 14 vCPU-hours."]}}